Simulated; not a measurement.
{"layers_of": "vtms", "formula": "SiC5H12", "series": "Only the coverage changes.", "abbreviations": {"vtms": "vinyltrimethylsilane, SiC5H12"}, "face": "θ-CuAl₂(101)", "about": "Part of a network of reactions for the thermal atomic layer deposition of CuAl2 on itself. The slab was cut from the crystal at rev-vdW-DF2's lattice (a = 6.044, c = 4.870 Å), and is 6.3 Å thick, with its lowest 42% of atoms held and Al and Cu outermost. In rev-vdW-DF2 its surface energy is 20% above that of the lowest face that was tried, (001), at chemical potentials midway between those of the film's equilibria with its two neighbouring solids. In rev-vdW-DF2's tests of this slab with Cl, CO and an adatom, a finer k-mesh than the energies' moved an energy of adsorption by up to 0.03 eV (2.5%), a wider cell (where the site was the same) by 0.01 eV (1.1%), and more held layers by 0.11 eV (10.4%), where the percentages are of those energies' mean size. By rev-vdW-DF2's static energies this ending would take up more Al even at the film's Al-poor limit, so a lone fragment here binds to a face that would probably be partly covered. The film is taken to be this form of the crystal, though it may grow in another, or be amorphous.", "method": "Plane-wave PAW DFT in our DFT code. rev-vdW-DF2 made the structures and vibrations, from starts that learned potentials proposed, and r²SCAN+rVV10, optB88-vdW and RPBE are single points on those structures. optB88-vdW is close kin to rev-vdW-DF2, so their agreement shows little. RPBE has no dispersion, so it binds large fragments too weakly, to the slab and to each other. A star marks what is adsorbed. Energies are electronic, with no zero-point energy unless they say so. PET-MAD ran with D3 dispersion. The slab is Al48Cu24, with its lowest 30 atoms held, in a cell of 1.41 nm² by 25 Å, with a dipole correction. Its k-mesh is 2×2 shifted for structures and 3×3 shifted for energies, which are extrapolated from a Gaussian smearing of 0.2 eV. Each energy had a search for lower electronic states. rev-vdW-DF2's also tested for a magnet, and the other methods have spin only where it found one. Each layer is the lowest that was found with every copy whole and touching the slab, and with no atom of the slab over about 1.8 Å from its site. It has to repeat with the cell, so an order that doesn't fit is missed. Copies may not come within bonding distance, of about 1.25 single bonds, except by metal, Si or B atoms, or as bare P. Nothing here tests a layer against breaking up, or against a compound of the film. The cell holds only a few copies, and some counts can't pack evenly in it. So where the binding jumps, and by how much, depends on the cell as well as on the ligand. ", "known_errors": ["Against 9 binding energies of H, O and small molecules on Ru, Rh and Ir, derived from measurements, the mean absolute error was 0.33 eV (29% of the mean size) in rev-vdW-DF2, 0.49 (43%) in r²SCAN+rVV10, 0.33 (29%) in optB88-vdW and 0.29 (25%) in RPBE. In rev-vdW-DF2, all of them were too strong. RPBE's error is mostly that of NH₃ and two alkanes, which it binds too weakly or not at all. In rev-vdW-DF2, 7 differences between them of over 0.2 eV (0.61 on average) were 25% off, and 100% had the right sign. So rev-vdW-DF2 missed our pass mark (0.2 eV and 25%, with differences under 50% off and 85% right in sign). Trends between faces are barely tested. No measured case had a halogen, a precursor or a large ligand, or was on Mo or a compound.", "Against the 7 densest layers seen in vacuum on Ru and Rh, the mean absolute error was 0.10 of a layer (17% of the mean size) in rev-vdW-DF2, 0.14 (23%) in r²SCAN+rVV10, 0.10 (17%) in optB88-vdW and 0.08 (14%) in RPBE. Ours end where one more molecule binds by under 30 kT, partly at assumed temperatures, and Cl's and Br's were 56% and 31% too dense in rev-vdW-DF2, though slow sticking may limit the measured ones. Against 2 measured falls of binding with coverage on Ru, the mean absolute error was 0.18 eV (41% of the mean size) in rev-vdW-DF2, 0.15 (34%) in r²SCAN+rVV10, 0.18 (40%) in optB88-vdW and 0.07 (16%) in RPBE. So rev-vdW-DF2 met our pass mark (20% in the layers, and 0.2 eV and 50% in the falls). No measured case was of a large ligand, or on Mo or a compound.", "For 42 random fragments and faces, a search twice as long from another seed differed by 0.010 eV a copy on average over 216 counts (4% of their mean change with coverage), and 0.24 at worst, where no atom of the slab had moved by over 0.8 Å. Where one had, it was 0.037 eV a copy on average over 69 counts (11% of their mean change with coverage), and 0.23 at worst.", "In 54 random cases with no spin in the narrower cells, VASP's r²SCAN+rVV10 gave the changes in a copy's mean energy with coverage within 0.011 eV of this program's on average (2.4% of their mean size), and 0.05 eV at worst."], "search": "At each count the learned potential PET-MAD began 80 to 112 relaxations, of ordered and random arrangements and of changes to the lowest. Another learned potential also ranked the lowest, with short anneals. DFT relaxed up to 5 of each count, and a lower one may exist.", "reaction": "vtms(g) → vtms*", "how_to_read": "A further copy's energy is the mean for those added since the row before. Structures have z from the clean slab's highest atom, and leave out H. Distances between copies leave out H.", "clean_face_in_rev-vdW-DF2": {"sides_Å": [[12.09, 0.0], [-3.02, 11.64]], "repeats_of_its_smallest_cell": 6, "work_function_eV": 4.6, "highest_atoms_Å": "Cu -0.02 5.92 -2.20; Cu 6.03 5.92 -2.20; Cu 3.01 2.04 -2.20; Cu 9.05 2.04 -2.20; Cu 9.05 9.81 -2.20; Cu 3.01 9.81 -2.20; Al 10.03 4.37 -1.84; Al 3.99 4.37 -1.84; Al 0.96 0.49 -1.84; Al 7.01 0.49 -1.84; Al 7.01 8.26 -1.84; Al 0.96 8.26 -1.84; Al 2.02 5.88 -0.70; Al 8.06 5.88 -0.70; Al 5.04 2.00 -0.70; Al 11.09 1.99 -0.70; Al -1.00 9.76 -0.70; Al 5.04 9.76 -0.70; Cu 0.02 4.31 -0.32; Cu 6.06 4.31 -0.31; Cu 3.04 0.43 -0.31; Cu 9.08 0.42 -0.32; Cu 9.08 8.19 -0.32; Cu 3.04 8.19 -0.32; Al 4.68 6.40 0.00; Al -1.36 6.40 0.00; Al 7.71 2.52 0.00; Al 1.66 2.52 0.00; Al 1.66 10.29 0.00; Al 7.71 10.28 0.00"}, "layers": [{"copies": 1, "per_nm²": 0.7, "each_further_copy_eV": {"rev-vdW-DF2": -0.89, "r²SCAN+rVV10": -1.03, "optB88-vdW": -0.98, "RPBE": 0.17, "range": "1.20 eV, 156% of their mean size (0.14 eV without RPBE)", "signs": "differ, but only by RPBE's"}, "in_rev-vdW-DF2": {"copies_by_their_bonds": {"C to 1 Al (×2)": 1}, "bonds_to_the_slab_Å": {"C–Al": "2.04 to 2.05"}, "mean_bader_charge_e": -1.28, "work_function_eV": 4.35, "largest_move_of_a_slab_atom_Å": 0.4, "structure_Å": "C 10.16 2.11 1.55; C 8.65 1.81 1.59; Si 7.80 2.40 3.19; C 6.01 1.80 3.21; C 7.86 4.28 3.30; C 8.73 1.65 4.64"}}, {"copies": 2, "per_nm²": 1.4, "each_further_copy_eV": {"rev-vdW-DF2": -0.83, "r²SCAN+rVV10": -1.03, "optB88-vdW": -0.93, "RPBE": 0.58, "range": "1.61 eV, 191% of their mean size (0.20 eV without RPBE)", "signs": "differ, but only by RPBE's"}, "mean_of_all_copies_eV": {"rev-vdW-DF2": -0.86, "r²SCAN+rVV10": -1.03, "optB88-vdW": -0.96, "RPBE": 0.37}, "in_rev-vdW-DF2": {"copies_by_their_bonds": {"C to 1 Al (×2)": 1, "C to 1 Al; C to 1 Al and 1 Cu": 1}, "bonds_to_the_slab_Å": {"C–Al": "2.02 to 2.33", "C–Cu": "2.12"}, "to_the_nearest_other_copy_Å": "3.56", "mean_bader_charge_e": -1.2, "work_function_eV": 4.21, "largest_move_of_a_slab_atom_Å": 0.45, "structure_Å": "C 10.14 9.64 1.62; C 8.69 10.12 1.72; Si 7.71 9.38 3.16; C 5.90 9.92 3.16; C 7.74 7.51 3.07; C 8.52 9.94 4.77; C 9.86 1.50 1.35; C 8.40 1.88 1.62; Si 8.19 2.90 3.21; C 6.45 3.59 3.34; C 9.47 4.28 3.22; C 8.52 1.79 4.70"}}, {"copies": 3, "per_nm²": 2.1, "each_further_copy_eV": {"rev-vdW-DF2": -0.96, "r²SCAN+rVV10": -1.13, "optB88-vdW": -1.12, "RPBE": 0.41, "range": "1.54 eV, 170% of their mean size (0.17 eV without RPBE)", "signs": "differ, but only by RPBE's"}, "mean_of_all_copies_eV": {"rev-vdW-DF2": -0.89, "r²SCAN+rVV10": -1.06, "optB88-vdW": -1.01, "RPBE": 0.39}, "in_rev-vdW-DF2": {"copies_by_their_bonds": {"C to 1 Al; C to 1 Al and 1 Cu": 2, "C to 1 Al (×2)": 1}, "bonds_to_the_slab_Å": {"C–Al": "2.01 to 2.25", "C–Cu": "2.20 to 2.29"}, "to_the_nearest_other_copy_Å": "3.61 to 3.76", "mean_bader_charge_e": -1.24, "work_function_eV": 4.13, "largest_move_of_a_slab_atom_Å": 0.66, "structure_Å": "C 8.46 1.94 1.74; C 9.92 2.44 1.71; Si 10.85 1.99 3.29; C 11.31 0.16 3.34; C 9.74 2.36 4.77; C 12.43 3.01 3.50; C 6.92 5.35 1.33; C 5.60 6.08 1.63; Si 4.74 5.31 3.12; C 3.01 5.99 3.40; C 4.56 3.45 2.91; C 5.80 5.65 4.64; C 3.77 9.29 1.38; C 2.68 10.35 1.58; Si 1.61 10.08 3.12; C 0.49 11.55 3.43; C 0.52 8.56 2.88; C 2.75 9.88 4.61"}}, {"copies": 4, "per_nm²": 2.8, "each_further_copy_eV": {"rev-vdW-DF2": -0.78, "r²SCAN+rVV10": -0.94, "optB88-vdW": -0.98, "RPBE": 1.32, "range": "2.30 eV, 229% of their mean size (0.20 eV without RPBE)", "signs": "differ, but only by RPBE's"}, "mean_of_all_copies_eV": {"rev-vdW-DF2": -0.86, "r²SCAN+rVV10": -1.03, "optB88-vdW": -1.0, "RPBE": 0.62}, "in_rev-vdW-DF2": {"copies_by_their_bonds": {"C to 1 Al; C to 1 Al and 1 Cu": 2, "C to 1 Al (×2)": 2}, "bonds_to_the_slab_Å": {"C–Al": "2.04 to 2.34", "C–Cu": "2.13"}, "to_the_nearest_other_copy_Å": "3.51 to 3.53", "mean_bader_charge_e": -1.2, "work_function_eV": 4.03, "largest_move_of_a_slab_atom_Å": 0.4, "structure_Å": "C 3.79 1.52 1.38; C 2.34 1.87 1.69; Si 2.09 3.03 3.17; C 2.94 4.68 2.90; C 2.72 2.28 4.78; C 0.25 3.35 3.38; C 10.16 9.58 1.55; C 8.74 10.16 1.74; Si 7.93 9.37 3.26; C 6.80 10.59 4.14; C 7.00 7.81 2.77; C 9.24 8.87 4.53; C 4.11 9.59 1.55; C 2.70 10.17 1.74; Si 1.88 9.40 3.27; C 0.97 7.82 2.78; C 3.19 8.92 4.54; C 0.74 10.61 4.14; C 9.85 1.52 1.38; C 8.39 1.85 1.68; Si 8.13 2.99 3.19; C 6.29 3.26 3.42; C 8.94 4.66 2.90; C 8.81 2.25 4.78"}}, {"copies": 5, "per_nm²": 3.6, "each_further_copy_eV": {"rev-vdW-DF2": 1.26, "r²SCAN+rVV10": 0.88, "optB88-vdW": 1.14, "RPBE": 3.99, "range": "3.11 eV, 171% of their mean size (0.38 eV without RPBE)", "signs": "agree"}, "mean_of_all_copies_eV": {"rev-vdW-DF2": -0.44, "r²SCAN+rVV10": -0.65, "optB88-vdW": -0.57, "RPBE": 1.29}, "in_rev-vdW-DF2": {"copies_by_their_bonds": {"C to 1 Al (×2)": 2, "C to 1 Al and 1 Cu (×2)": 1, "C to 1 Al; C to 1 Al and 1 Cu": 1, "C to 1 Al; C to 1 Cu": 1}, "bonds_to_the_slab_Å": {"C–Al": "2.01 to 2.33", "C–Cu": "2.12 to 2.31"}, "to_the_nearest_other_copy_Å": "3.24 to 3.33", "mean_bader_charge_e": -1.09, "work_function_eV": 3.99, "largest_move_of_a_slab_atom_Å": 0.45, "structure_Å": "C 3.93 1.49 1.31; C 2.43 1.48 1.56; Si 1.77 2.41 3.09; C 2.22 4.19 2.76; C 2.41 1.88 4.78; C -0.05 1.98 3.17; C 10.09 9.61 1.51; C 8.89 10.56 1.62; Si 7.87 10.35 3.20; C 6.45 11.57 3.31; C 7.22 8.60 3.05; C 8.81 10.54 4.85; C -1.23 4.46 1.46; C -1.74 5.80 1.96; Si -0.80 6.44 3.46; C 0.76 7.22 2.78; C -1.71 7.69 4.51; C -0.43 5.12 4.75; C 5.14 6.21 1.75; C 6.43 5.40 1.74; Si 6.73 4.52 3.40; C 8.20 3.34 3.45; C 5.22 3.63 4.03; C 7.01 5.74 4.81; C 4.20 9.92 1.42; C 2.71 9.69 1.68; Si 2.44 10.22 3.49; C 3.11 11.96 3.83; C 3.42 9.00 4.57; C 0.67 10.32 4.12"}}, {"copies": 6, "per_nm²": 4.3, "mean_of_all_copies_eV": {"rev-vdW-DF2": 0.02, "r²SCAN+rVV10": -0.18, "optB88-vdW": -0.12, "RPBE": 1.98}, "in_rev-vdW-DF2": {"copies_by_their_bonds": {"C to 1 Al; C to 1 Al and 1 Cu": 3, "C to 1 Al (×2)": 2, "C to 1 Al; C to 1 Cu": 1}, "bonds_to_the_slab_Å": {"C–Al": "2.01 to 2.31", "C–Cu": "2.03 to 2.10"}, "to_the_nearest_other_copy_Å": "3.06 to 3.12", "mean_bader_charge_e": -1.1, "work_function_eV": 4.06, "largest_move_of_a_slab_atom_Å": 1.14, "structure_Å": "C 6.78 5.49 1.30; C 5.32 5.64 1.78; Si 5.23 6.82 3.29; C 6.09 8.33 2.57; C 6.14 6.46 4.92; C 3.48 6.98 3.99; C 0.58 6.86 1.57; C -0.69 6.06 1.87; Si -1.31 6.37 3.67; C -0.08 7.45 4.58; C -1.61 4.98 4.94; C -2.96 7.23 3.72; C 3.00 8.93 1.69; C 2.17 10.04 2.34; Si 2.62 10.62 4.12; C 2.24 12.41 4.46; C 4.41 10.37 4.63; C 1.73 9.80 5.58; C 8.51 -0.01 1.49; C 7.75 1.26 1.80; Si 8.47 2.37 3.13; C 9.72 3.44 2.24; C 7.21 3.51 3.92; C 9.25 1.50 4.62; C 4.42 1.99 1.63; C 2.97 2.38 1.90; Si 2.58 2.99 3.69; C 3.98 3.81 4.63; C 1.89 1.95 5.14; C 1.28 4.29 3.46; C -2.00 9.12 1.13; C -3.16 10.02 1.52; Si -2.80 11.04 3.07; C -3.31 12.79 2.66; C -0.97 10.87 3.41; C -3.63 10.45 4.67"}}], "denser_layers": "The search stopped once further copies bound over 3.5 eV more weakly than a lone one on PET-MAD. Beyond 4 in the cell further copies are unbound against vtms(g) in every method, so those rows are forced packings. A real layer may saturate well before that, or take up more by rebuilding the face further.", "whether_the_methods_agree_on_further_copies": {"margin_eV": 0.05, "on_each_member's_sign": {"agree": 1, "disagree": 4}, "on_each_pair's_order": {"agree": 6, "disagree": 1, "too_close_to_tell": 3}}, "doubts": ["Some of these results are doubtful; see the notes after them."], "notes_on_the_results": {"doubts": ["With 6 in the cell, atoms of the slab move by up to 1.1 Å, which the listed structures don't show. So those energies include a lifting of atoms or a rebuilding of the face, which wasn't searched for itself. They can lie several eV a cell above the lowest, so no further copy's energy is listed between such a row and the next."]}, "run_times": ["a search for a fragment's layers with the learned potential PET-MAD (180 atoms): 4,243 s on 16 vCPUs (AMD EPYC).", "anneals by molecular dynamics, and relaxations with a learned potential, and not DFT, 6 runs (90 to 180 atoms): 97 to 142 s each on one shared H100.", "relaxations with a learned potential, and not DFT, 6 runs (90 to 180 atoms): 1 to 3 s each on one shared H100.", "rev-vdW-DF2 relaxation of a slab in our DFT code, 27 runs (72 to 180 atoms): 40 to 847 s each on 16 vCPUs (AMD EPYC, Intel Xeon).", "rev-vdW-DF2 single point on a slab in our DFT code, with a search for lower electronic states, 8 runs (72 to 180 atoms): 18 to 891 s each on 16 vCPUs (AMD EPYC, Intel Xeon).", "r²SCAN+rVV10 single point on a slab in our DFT code, with a search for lower electronic states, 7 runs (72 to 180 atoms): 115 to 461 s each on 16 vCPUs (AMD EPYC, Intel Xeon).", "optB88-vdW single point on a slab in our DFT code, with a search for lower electronic states, 7 runs (72 to 180 atoms): 32 to 91 s each on 16 vCPUs (AMD EPYC, Intel Xeon).", "RPBE single point on a slab in our DFT code, with a search for lower electronic states, 7 runs (72 to 180 atoms): 27 to 58 s each on 16 vCPUs (AMD EPYC, Intel Xeon)."]}